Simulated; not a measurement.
{"formula": "Sr3Ca4Au4", "space_group": "Immm", "property": "Mössbauer parameters", "of": {"nucleus": "197Au"}, "method": {"name": "r²SCAN", "program": "our DFT code", "known_error": "Those of linear gold(I) were 11 to 38% too small, and those of square-planar gold(III) up to 1.9 mm/s off, most of all where the measured one is near zero."}, "notes": ["Spin–orbit coupling is left out, which can move the gradients at and beside Au. In our tests it moved some heavy elements' by next to nothing, and Bi's in Bi₂Se₃ by over half.", "The line was fitted to shifts from −1.47 to +2.45 mm/s, so one outside that range may be further off."], "caution": "Some of these results are doubtful; see the notes after them.", "structure": {"cell": {"a": 4.289, "b": 9.256, "c": 17.076}, "sites": [["Sr", "2a", 0, 0, 0], ["Sr", "4j", 0.5, 0, 0.3965], ["Ca", "8l", 0, 0.3106, 0.3286], ["Au", "4h", 0, 0.2139, 0.5], ["Au", "4i", 0, 0, 0.2465]], "relaxed_in": "r²SCAN", "starting_structure": "a calculated one from the Alexandria database"}, "values": {"sites": {"Au1": {"isomer_shift_mm_per_s": null, "quadrupole_splitting_mm_per_s": 0.91, "Vzz_1e21_V_per_m2": 8.17, "asymmetry": 0.55, "Vzz_axis": "along c"}, "Au2": {"isomer_shift_mm_per_s": null, "quadrupole_splitting_mm_per_s": 1.09, "Vzz_1e21_V_per_m2": 9.97, "asymmetry": 0.43, "Vzz_axis": "along a"}}}, "ground_state": {"method": "r²SCAN", "program": "our DFT code", "energy_above_hull_meV_per_atom": 34, "magnetic_order": "none"}, "repeats": [{"of": "a Mössbauer calculation", "report": ["Where the record gives no value, any figure that this repeat has for it isn't a value either.", "Mössbauer parameters of ¹⁹⁷Au, by VASP in r²SCAN, for the crystal at rest and without moments. Every atom is held where it was in our DFT code's calculation of the quadrupole splitting.", "Au1: quadrupole splitting +0.76 mm/s, from Vzz = +6.45 along c and η = 0.82 (a coarser mesh of k-points changes it by 0.07 mm/s).", "Au2: quadrupole splitting +1.08 mm/s, from Vzz = +10.1 along a and η = 0.28.", "The isomer shift isn't repeated, since VASP gives no density at a nucleus.", "Vzz is in 10²¹ V/m², and the splitting is for Q = +547 mb.", "Spin–orbit coupling is left out, which can move the gradients at and beside Au.", "The number of sites follows from the structure, which the repeat holds, so it isn't checked.", "In our repeats of about 150 crystals, VASP's gradients of over 10²¹ V/m² at Os to Hg differed in size from those of our DFT code by a median 19%, and were the larger four times in five."]}], "notes_on_the_results": {"notes": ["The parameters are for atoms at rest. Velocities are for the γ ray of 77.3 keV. The splitting has the sign of eQVzz, for the ground level's tabulated quadrupole moment Q of +547 mb (Stone, IAEA, INDC(NDS)-0833, 2021). A site's number counts its element's sites in the structure's order.", "At Au1 the isomer shift comes out as +7.03 mm/s.", "At Au1, a coarser mesh of k-points changes the quadrupole splitting by 0.07 mm/s.", "At Au2 the isomer shift comes out as +7.07 mm/s.", "By Löwdin's projections in our DFT code, Au1's d orbitals hold 9.71 electrons, and dxy + dx²−y² − (dxz + dyz)/2 − dz² is +0.02, with z along the axis of Vzz; Au2's d orbitals hold 9.67 electrons, and dxy + dx²−y² − (dxz + dyz)/2 − dz² is 0.00, with z along the axis of Vzz. These counts move charge from anions to cations, so they compare only between sites with like neighbours, and to about 0.03 electron. A positive imbalance makes Vzz more positive, but uneven p orbitals, which aren't counted, often outweigh it.", "The isomer shift is against a source in Pt, from the density at the nucleus by a straight line that is fitted to the measured shifts of 12 sites. It misses those by nearly a fifth of their range, so the shift isn't given as a value."]}, "run_times": {"this_property": ["Our DFT code, r²SCAN single point with electric field gradients (11 atoms, 648 k-points): 2.4 min on 4 vCPUs (Intel Xeon).", "Our DFT code, r²SCAN single point with electric field gradients on a coarser k-mesh as a check (11 atoms, 288 k-points): 59 s on 4 vCPUs (Intel Xeon).", "Our DFT code, r²SCAN single point (11 atoms, 288 k-points): 13 s on 16 vCPUs (AMD EPYC).", "Together these used 17 vCPU-minutes."]}}